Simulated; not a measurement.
{"material": "amorphous Si₈₈B₁₂ oxynitride with 51% N", "family": "silicate glasses and oxynitrides", "design": {"base": "Si", "second": "B", "second_percent": 12, "third": null, "third_percent": 0, "fourth": null, "fourth_percent": 0, "nitrogen": 51}, "nominal_atomic_percent": {"B": 4.71, "N": 30.97, "O": 29.75, "Si": 34.57}, "method": "One cell of this glass, which learned potentials quenched from the melt and DFT then relaxed. One cell's values scatter about the glass's. Springs kept the hot anions from pairing. So fast a quench leaves more disorder than a real glass has, and the composition may really crystallise or unmix. VASP then calculated the cells in r²SCAN+rVV10 at one k-point, without spin. A cell counts as relaxed if no force is over 0.15 eV/Å. A learned potential proposes how the ions follow a strain or a field, and directions in which it slides are pinned. That can leave one cell's modulus a fifth too high. The moduli are Voigt's averages, an upper bound. Neighbours are counted within 1.32 times the cation's usual distance to its three nearest anions, and their means are over the cations. The mean bond length averages each kind of bond's median. The formation energy is from the elements' crystals and molecules, whose runs had their own cutoff and k-meshes, with no correction. The electrons' responses are plain r²SCAN's. The spectrum is of independent electrons on a finer mesh, with the empty bands raised by HSE06's shift. Tauc's line is fitted where α is 30,000 to 200,000 per cm, and no gap is given where it ends well below the cells' lowest transitions. The index is at 633 nm, from ε∞ in a finite field, with that spectrum's dispersion.", "check_against_measurements": {"summary": "Against measurements on dense films and bulk glasses of oxides and oxynitrides, this method's mean error, and its root-mean-square error in a change, were: density 1% low and 5% (45 cases); Young's modulus 18% low and 21% (29 cases); index 1% high and 3% (34 cases); dielectric constant κ 3% low and 37% (76 cases); Tauc gap 13% low and 23% (31 cases, and 1 with no value). Over amorphous materials of all sorts, they were 1% high and 2% for 50 bond lengths, and 1% high and 13% for 53 coordination numbers. No formation energy or thermal conductivity was compared.", "properties": {"density": {"bar": "met", "least_change_taken_as_resolved": "12%"}, "Young's modulus": {"bar": "missed, with an error in a change of 21% (23% among films), against a bar of 11% and 64% for predicting no change", "least_change_taken_as_resolved": "26%"}, "refractive index": {"bar": "missed, with an error in a change of 4.1% among films, against a bar of 3.5% and 19% for predicting no change", "least_change_taken_as_resolved": "7%"}, "dielectric constant κ": {"bar": "missed, with an error in a change of 37% (45% among films), against a bar of 15% and 90% for predicting no change", "least_change_taken_as_resolved": "57%"}, "Tauc gap": {"bar": "missed, with an error in a change of 23%, against a bar of 9% and 39% for predicting no change", "least_change_taken_as_resolved": "26%"}, "mean bond length": {"bar": "missed, with an error in a change of 2.7% among films, against a bar of 2% and 22% for predicting no change", "least_change_taken_as_resolved": "4%"}, "mean coordination number": {"bar": "missed, with an error in a change of 13% (15% among films), against a bar of 10% and 69% for predicting no change", "least_change_taken_as_resolved": "17%"}}}, "caution": "Some of these results are doubtful; see the notes after them.", "atoms_in_the_cell": {"B": 5, "N": 31, "O": 29, "Si": 34}, "density_g_per_cm3": 2.535, "youngs_modulus_gpa": 126.38, "mean_coordination": 3.769, "mean_bond_length_angstrom": 1.662, "formation_energy_ev_per_atom": -1.767, "bulk_modulus_gpa": 95.836, "shear_modulus_gpa": 49.359, "hse06_gap_between_levels_at_gamma_ev": 0.106, "failures": ["It gave no response to a field. Its gap in r²SCAN is under 0.25 eV, which is too narrow for a finite field."], "structure_from_the_learned_potential": {"cubic_cell_side_angstrom": 10.743, "positions_angstrom": {"B": [[2.559, 4.28, 2.04], [2.036, 4.193, 10.223], [7.674, 7.754, 8.393], [2.086, 4.031, 7.556], [8.481, 6.285, 5.703]], "N": [[1.455, 0.206, 9.087], [7.986, 8.922, 7.532], [5.542, 10.512, 7.38], [4.068, 6.904, 7.723], [4.963, 6.186, 5.012], [4.399, 9.126, 4.497], [1.943, 4.92, 3.232], [7.716, 2.951, 9.279], [9.301, 7.031, 6.337], [6.253, 4.423, 0.736], [6.673, 10.3, 9.536], [3.454, 4.491, 6.903], [7.759, 5.367, 4.977], [5.382, 6.043, 2.421], [10.601, 1.269, 5.351], [3.87, 9.299, 9.338], [1.962, 3.314, 9.071], [1.659, 7.953, 8.656], [0.194, 2.727, 2.854], [9.803, 5.174, 3.12], [8.391, 2.658, 4.062], [10.705, 9.608, 7.154], [9.575, 0.373, 2.904], [10.397, 3.938, 5.218], [6.127, 8.465, 2.957], [10.286, 2.263, 8.018], [5.963, 3.628, 3.701], [5.414, 4.565, 8.874], [7.931, 9.654, 1.261], [1.776, 3.833, 0.895], [4.435, 0.015, 2.201]], "O": [[2.26, 5.552, 9.994], [9.004, 0.556, 9.721], [0.243, 1.964, 10.704], [2.0, 1.266, 1.856], [5.243, 6.775, 10.325], [6.635, 6.935, 8.068], [7.566, 1.277, 1.012], [1.638, 2.973, 6.674], [2.374, 6.633, 5.378], [10.381, 8.964, 9.897], [3.004, 9.202, 6.796], [9.551, 9.483, 5.096], [3.64, 0.685, 5.608], [7.403, 7.008, 1.026], [4.678, 2.209, 7.55], [6.736, 0.559, 3.352], [1.582, 9.964, 4.837], [3.289, 7.327, 3.022], [6.113, 1.588, 5.469], [8.729, 7.712, 3.123], [10.065, 7.126, 1.049], [6.037, 4.104, 6.366], [4.182, 0.922, 9.76], [8.019, 0.943, 7.409], [3.849, 3.853, 2.018], [1.291, 5.264, 7.603], [0.658, 7.28, 3.357], [10.52, 6.288, 9.433], [8.33, 7.486, 9.547]], "Si": [[5.307, 9.927, 3.301], [0.107, 2.637, 6.36], [3.657, 6.044, 6.224], [0.432, 4.22, 3.633], [7.572, 8.222, 2.086], [8.103, 0.315, 2.266], [2.892, 10.6, 9.929], [0.847, 1.965, 9.154], [6.545, 3.809, 9.922], [6.087, 4.888, 4.967], [6.049, 6.177, 0.865], [4.861, 3.79, 7.436], [4.964, 1.058, 6.453], [9.359, 8.694, 6.527], [7.193, 10.369, 7.856], [6.775, 2.13, 4.12], [5.082, 10.47, 9.047], [9.807, 7.477, 10.239], [3.068, 0.182, 1.424], [3.143, 9.881, 5.352], [4.867, 7.337, 3.6], [9.997, 6.811, 2.654], [8.738, 1.8, 8.637], [0.931, 2.411, 1.353], [0.153, 10.338, 5.567], [5.363, 4.343, 2.274], [5.299, 6.295, 8.767], [1.287, 6.269, 8.864], [3.219, 8.316, 8.106], [2.074, 6.583, 3.756], [8.927, 4.285, 4.336], [0.643, 9.408, 8.684], [7.796, 0.033, 10.69], [9.902, 1.689, 3.806]]}}, "structure_relaxed_by_dft": {"cubic_cell_side_angstrom": 10.77, "positions_angstrom": {"B": [[2.6, 4.253, 2.033], [2.032, 4.175, 10.265], [7.697, 7.776, 8.418], [2.127, 4.006, 7.585], [8.508, 6.331, 5.701]], "N": [[1.455, 0.173, 9.082], [8.037, 8.937, 7.567], [5.578, 10.514, 7.36], [4.063, 6.859, 7.716], [4.974, 6.158, 4.987], [4.341, 9.914, 4.512], [1.979, 4.954, 3.189], [7.781, 2.94, 9.296], [9.368, 7.046, 6.328], [6.298, 4.422, 0.705], [6.682, 10.3, 9.548], [3.525, 4.43, 6.928], [7.79, 5.421, 4.951], [5.319, 5.994, 2.323], [10.558, 1.323, 5.4], [3.856, 9.292, 9.264], [1.969, 3.292, 9.1], [1.653, 7.95, 8.628], [0.214, 2.721, 2.861], [9.841, 5.2, 3.103], [8.39, 2.677, 4.095], [10.715, 9.625, 7.164], [9.587, 0.412, 2.916], [10.431, 3.966, 5.203], [6.075, 8.463, 3.12], [10.331, 2.255, 8.054], [5.994, 3.659, 3.682], [5.516, 4.624, 8.879], [7.869, 9.675, 1.325], [1.815, 3.767, 0.899], [4.517, 10.671, 2.013]], "O": [[2.248, 5.544, 10.057], [9.018, 0.514, 9.743], [0.277, 1.909, 10.744], [2.003, 1.165, 1.891], [5.273, 6.816, 10.325], [6.628, 7.011, 8.056], [7.616, 1.282, 0.999], [1.639, 3.008, 6.681], [2.352, 6.531, 5.407], [10.399, 8.943, 9.901], [3.059, 9.06, 6.644], [9.513, 9.57, 5.117], [3.381, 0.871, 6.178], [7.37, 7.04, 1.109], [4.949, 2.239, 7.707], [6.748, 0.562, 3.341], [1.529, 10.145, 4.897], [3.343, 7.481, 3.217], [5.921, 1.595, 5.383], [8.759, 7.747, 3.157], [10.067, 7.158, 1.054], [6.112, 4.107, 6.352], [4.176, 0.88, 9.723], [8.037, 0.941, 7.422], [3.879, 3.775, 2.017], [1.354, 5.25, 7.656], [0.688, 7.309, 3.347], [10.547, 6.273, 9.467], [8.325, 7.457, 9.586]], "Si": [[5.386, 10.042, 3.274], [0.099, 2.689, 6.383], [3.668, 5.997, 6.222], [0.449, 4.249, 3.609], [7.551, 8.241, 2.179], [8.108, 0.331, 2.263], [2.898, 10.586, 9.898], [0.857, 1.918, 9.185], [6.62, 3.825, 9.913], [6.142, 4.891, 4.96], [6.064, 6.172, 0.815], [4.983, 3.806, 7.475], [4.943, 1.095, 6.56], [9.372, 8.705, 6.523], [7.226, 10.377, 7.857], [6.763, 2.157, 4.148], [5.096, 10.448, 9.027], [9.811, 7.463, 10.259], [3.072, 0.12, 1.369], [3.038, 10.187, 5.503], [4.928, 7.138, 3.506], [10.028, 6.846, 2.658], [8.777, 1.772, 8.659], [0.959, 2.348, 1.374], [0.079, 10.425, 5.62], [5.39, 4.294, 2.22], [5.329, 6.334, 8.765], [1.292, 6.267, 8.904], [3.208, 8.292, 8.044], [2.091, 6.605, 3.788], [8.957, 4.322, 4.328], [0.625, 9.404, 8.69], [7.796, 0.001, 10.713], [9.912, 1.735, 3.842]]}}, "notes_on_the_results": {"known_limit": "Over the 6 cells of amorphous Si₈₈B₁₂ oxynitride with 51% N, 4 of the 28 B atoms have only two neighbours. The learned potential's fast quench often leaves such atoms, so boron's coordination here, and the properties that depend on it, needn't be a real glass's. "}, "run_times": ["melt and quench on the learned potential PET-MAD-S 1.6 (with VASP's single points, to correct its pressure), 6 runs (97 to 102 atoms): 3,672 to 15,979 s each on 4 vCPUs (AMD EPYC, Intel Xeon).", "r²SCAN+rVV10 relaxation in VASP, 6 runs (97 to 102 atoms): 264 to 6,288 s each on 16 vCPUs (AMD EPYC, Intel Xeon).", "r²SCAN response to a field in VASP, 3 runs (97 to 102 atoms): 1,034 to 1,412 s each on 16 vCPUs (AMD EPYC).", "r²SCAN+rVV10 force constants in VASP, 3 runs (97 to 102 atoms): 454 to 587 s each on 16 vCPUs (AMD EPYC).", "r²SCAN+rVV10 elastic constants in VASP, 6 runs (97 to 102 atoms): 550 to 10,022 s each on 16 vCPUs (AMD EPYC, Intel Xeon).", "HSE06 levels in VASP, 4 runs (97 to 102 atoms): 95 to 1,918 s each on 16 vCPUs (AMD EPYC, Intel Xeon).", "r²SCAN optical spectrum in VASP, 4 runs (97 to 102 atoms): 485 to 1,687 s each on 16 vCPUs (AMD EPYC).", "r²SCAN response to a field in VASP, with no result: 289 s on 16 vCPUs (Intel Xeon)."]}